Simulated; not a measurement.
{"formula": "CoNi3", "space_group": "Pmmm", "property": "magnetic moments under pressure", "method": {"name": "r²SCAN, from cells of slightly less and more volume with the shape and atoms relaxed, at 0 K", "program": "dft", "known_error": "In our tests of r²SCAN on three strongly magnetic metals, the net moment's fall with pressure was within 12% of the measured one in two of them, but three times too small in YFe₂, and in 29 crystals whose d ln m/d ln V was 1 or more, another meta-GGA found no magnetic order in half, and typically differed by a factor of two in the rest."}, "notes": ["The remaining notes are on the crystal's structure and ground state.", "r²SCAN puts the magnetic metals Cr, Fe and Co too low in energy beside many of their compounds, so one that has been made can seem unstable, most of all where that element is among its competing phases.", "r²SCAN can give a metal moments that are too large, or that the real one lacks, and can choose the wrong order."], "values": {"log_moment_slope_with_log_volume": 0.57, "hydrostatic_bulk_modulus_GPa": 221}, "structure": {"cell": {"a": 2.443, "b": 3.527, "c": 4.899}, "sites": [["Co", "1a", 0, 0, 0], ["Ni", "1c", 0, 0, 0.5], ["Ni", "2t", 0.5, 0.5, 0.2493]], "relaxed_in": "r²SCAN", "starting_structure": "a calculated one from the Alexandria database"}, "ground_state": {"method": "r²SCAN", "program": "dft", "energy_above_hull_meV_per_atom": 10, "magnetic_order": "ferromagnetic"}, "notes_on_the_results": {"notes": ["With 2% less and more volume (steps of 0.02 in ln V), and the shape and atoms relaxed, in the same magnetic order, the pressure changes by +4.64 and −4.21 GPa, which is a bulk modulus of 221 GPa. Each 1% of volume changes a by 0.33%, b by 0.35% and c by 0.33%.", "The integral of the spin density's size, which is 1.20 μB per atom, changes by −1.14% when squeezed and by +1.14% when stretched, so d ln m/d ln V is 0.57. The net moment changes by −0.034 and +0.034 μB per formula unit."]}, "run_times": {"this_property": ["r²SCAN relaxation in a fixed cell, 6 runs (4 atoms, 4,940 k-points, spin-polarised): from 24 s (1 step) to 48 s (3 steps) on 16 vCPUs (AMD EPYC), summing to 3.3 min."]}}